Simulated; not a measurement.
{"formula": "Gd5Y11O24", "space_group": "P1", "property": "piezoelectric response", "method": {"name": "r²SCAN, from the Berry phases and stresses of strained cells, the Born charges and the vibrations at Γ, at 0 K, with those charges from Berry phases, and with the electronic permittivity in HSE06, in its magnetic order", "program": "dft", "known_error": "In our tests of r²SCAN on three crystals like wurtzite, d₃₃ was 2 to 20% from the measured one, and a soft crystal's coefficients, or those whose electrons' and atoms' parts largely cancel, can be much further off; none of those tests was on a magnet."}, "notes": ["Perturbation theory here doesn't take r²SCAN with spin, so the electronic permittivity, on which k² and g rest in part, is HSE06's. In our tests HSE06's electronic permittivity was 5% below the measured one in MnO, and 7 to 25% below PBEsol+U's in four oxides.", "The coefficients are the independent ones of one domain, in Voigt's notation, with x along a and y in the plane of a and b. e is for a held strain, and d for a free crystal. Both change sign in the inverted crystal.", "The remaining notes are on the crystal's structure and ground state.", "The gap in r²SCAN is typically 20 to 30% too narrow, by our tests.", "r²SCAN can choose the wrong magnetic order, or give one to a crystal that really has none."], "caution": "Some of these results are doubtful; see the notes after them.", "values": {"largest_longitudinal_e_C_per_m2": 0.04, "largest_longitudinal_d_pC_per_N": 0.2, "largest_shear_d_pC_per_N": 0.2, "size_of_hydrostatic_d_pC_per_N": 0.2, "largest_longitudinal_g_mV_m_per_N": 1.5, "largest_thickness_coupling_k2_percent": 0.0, "largest_shear_thickness_coupling_k2_percent": 0.0, "largest_clamped_film_e31f_C_per_m2": 0.01, "largest_harvesting_figure_GPa": 0.0, "e_C_per_m2": {"e11": 0.01, "e12": 0.01, "e13": 0.01, "e14": 0.0, "e15": 0.0, "e16": -0.01, "e21": -0.02, "e22": -0.04, "e23": -0.02, "e24": 0.0, "e25": 0.0, "e26": 0.01, "e31": 0.0, "e32": 0.0, "e33": 0.0, "e34": -0.01, "e35": 0.0, "e36": 0.0}, "d_pC_per_N": {"d11": 0.0, "d12": 0.0, "d13": 0.0, "d14": 0.0, "d15": 0.0, "d16": -0.1, "d21": 0.0, "d22": -0.2, "d23": 0.0, "d24": 0.0, "d25": 0.0, "d26": 0.1, "d31": 0.0, "d32": 0.0, "d33": 0.0, "d34": -0.1, "d35": 0.0, "d36": 0.0}}, "structure": {"cell": {"a": 9.228, "b": 9.244, "c": 9.245, "alpha": 109.54, "beta": 109.39, "gamma": 109.44}, "sites": [["Gd", "1a", 0, 0, 0], ["Gd", "1a", 0.0315, 0.749, 0.2183], ["Gd", "1a", 0.3143, 0.7803, 0.0315], ["Gd", "1a", 0.7489, 0.2802, 0.9668], ["Gd", "1a", 0.8125, 0.7807, 0.5308], ["Y", "1a", 0.0319, 0.2493, 0.716], ["Y", "1a", 0.065, 0.5633, 0.5007], ["Y", "1a", 0.2503, 0.2829, 0.4686], ["Y", "1a", 0.2818, 0.0312, 0.7486], ["Y", "1a", 0.283, 0.5313, 0.2512], ["Y", "1a", 0.4971, 0.4965, 0.9981], ["Y", "1a", 0.5307, 0.8125, 0.7818], ["Y", "1a", 0.5318, 0.3134, 0.2823], ["Y", "1a", 0.5645, 0.0647, 0.4996], ["Y", "1a", 0.7793, 0.5295, 0.7479], ["Y", "1a", 0.782, 0.032, 0.2505], ["O", "1a", 0.011, 0.3024, 0.4891], ["O", "1a", 0.0134, 0.488, 0.2212], ["O", "1a", 0.0224, 0.0033, 0.2646], ["O", "1a", 0.0449, 0.8022, 0.4822], ["O", "1a", 0.0487, 0.7673, 0.9748], ["O", "1a", 0.055, 0.0452, 0.7913], ["O", "1a", 0.2385, 0.4962, 0.9794], ["O", "1a", 0.2532, 0.2635, 0.2114], ["O", "1a", 0.2717, 0.7927, 0.7793], ["O", "1a", 0.2926, 0.2701, 0.7174], ["O", "1a", 0.3157, 0.8015, 0.2938], ["O", "1a", 0.3243, 0.5628, 0.5211], ["O", "1a", 0.5089, 0.0179, 0.7049], ["O", "1a", 0.5105, 0.2914, 0.5208], ["O", "1a", 0.5167, 0.2577, 0.0189], ["O", "1a", 0.5449, 0.0649, 0.2408], ["O", "1a", 0.5501, 0.5704, 0.2779], ["O", "1a", 0.5549, 0.7594, 0.0105], ["O", "1a", 0.7365, 0.7567, 0.7376], ["O", "1a", 0.7474, 0.5405, 0.9865], ["O", "1a", 0.7709, 0.9916, 0.4775], ["O", "1a", 0.7888, 0.0697, 0.0213], ["O", "1a", 0.8123, 0.5172, 0.5094], ["O", "1a", 0.8236, 0.3031, 0.7574]], "relaxed_in": "r²SCAN", "starting_structure": "a guess, made by putting other elements into another crystal's structure, and relaxing or resizing it with learned potentials"}, "ground_state": {"method": "r²SCAN", "program": "dft", "energy_above_hull_meV_per_atom": 1, "magnetic_order": "ferrimagnetic", "kind_of_order_is_decided_in_this_method": false}, "notes_on_the_results": {"notes": ["Elastic constants, with the atoms free and no field: C₁₁ = 239, C₁₂ = 99.7, C₁₃ = 99.7, C₂₂ = 236, C₂₃ = 105, C₃₃ = 237, C₄₄ = 65.8, C₅₅ = 59.6 and C₆₆ = 59.6 GPa, among others.", "The longitudinal e is largest in size along b, which is (x, y, z) = (−0.33, 0.94, 0.00), at −0.04 C/m². Of that, +0.01 comes from the electrons with the atoms held, and −0.05 from the atoms' shifts, to which the vibration at 352 cm⁻¹ (92% O, by kinetic energy) gives −0.05.", "A plate's most nearly longitudinal thickness vibration has a coupling k² of under 0.1%, however the plate is cut. A shear thickness vibration's k² is under 0.1% in any cut.", "In a film that its substrate holds in the plane, the transverse coefficient e₃₁,f, which is the charge on its faces for a stretch in the plane, is up to 0.01 C/m² in size, with the film's normal along (x, y, z) = (0.35, 0.92, 0.19). The harvesting figure e₃₁,f²/ε is under 0.1 GPa.", "In size, the largest longitudinal d is 0.2 pC/N, along b, which is (x, y, z) = (−0.33, 0.94, 0.00). The largest voltage coefficient g of a plate with electrodes on its faces, which is d over the free crystal's permittivity, both along its normal, is 1.5 mV m/N, along b, which is (x, y, z) = (−0.33, 0.94, 0.00). The largest shear coefficient of any cut is 0.2 pC/N in size, with the field along (x, y, z) = (−0.21, −0.56, 0.80), and the shear in a plane that contains the field. The hydrostatic coefficient, which is the polarisation that an equal pressure on all sides gives, is 0.2 pC/N in size.", "No total e here reaches 0.1 C/m², and two programs' values can differ by 0.02 C/m², so e and the figures that follow from it are rough.", "For comparison, the crystal was relaxed again and calculated wholly in PBEsol. Its volume there is 2.0% smaller. Its gap on the k-mesh is then 3.49 eV. That gives a largest longitudinal e of 0.04 C/m² and d of 0.1 pC/N. That relaxation, and any run in PBEsol with phonons or Berry phases, count in this record's times, but not in its values.", "The remaining notes are on the crystal's structure and ground state.", "The magnetic order is undecided, since the lowest states are too close to rank with confidence.", "The gap depends on the order: in r²SCAN and on the same k-points, another state, with opposed spins and no net moment, has a gap that is 0.05 eV wider."]}, "run_times": {"this_property": ["r²SCAN finite-difference Γ-point phonons with their ground state (40 atoms, 3×3×3 k-mesh, spin-polarised): 2.0 h on 16 vCPUs (AMD EPYC).", "r²SCAN single point with Berry-phase polarisation, 254 runs (40 atoms, 3×3×3 k-mesh, spin-polarised): 40 to 69 s each on 16 vCPUs (AMD EPYC), summing to 3.8 h.", "HSE06 single point (40 atoms, 8 k-points, spin-polarised): 90 s on 16 vCPUs (AMD EPYC).", "HSE06 DFPT permittivity and Born charges with their ground state (40 atoms, 8 k-points, further k-points of its own for the field's response, spin-polarised): 16 min on 32 vCPUs (AMD EPYC).", "PBEsol single point, 2 runs (40 atoms, spin-polarised): 35 s (3×3×3 k-mesh) and 73 s (4×4×4 k-mesh) on 16 vCPUs (AMD EPYC).", "PBEsol relaxation (40 atoms, 3×3×3 k-mesh, spin-polarised, 6 steps): 65 s on 16 vCPUs (AMD EPYC).", "PBEsol single point with band energies, 3 runs (40 atoms, 4×4×4 k-mesh, spin-polarised): from 97 s (bands at 15 k-points) to 2.7 min (bands at 81 k-points) on 16 vCPUs (AMD EPYC), summing to 6.4 min.", "PBEsol DFPT Γ-point phonons, permittivity and Born charges with their ground state (40 atoms, 3×3×3 k-mesh, further k-points of its own for the field's response, spin-polarised): 37 min on 16 vCPUs (AMD EPYC).", "PBEsol single point with Berry-phase polarisation, 13 runs (40 atoms, 3×3×3 k-mesh, spin-polarised): 38 to 49 s each on 16 vCPUs (AMD EPYC), summing to 9.3 min.", "Together these used 117 vCPU-hours."]}}